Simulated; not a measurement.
{"formula": "ZrCu2Zn", "space_group": "Fm-3m", "property": "optical response and colour of a metal", "method": {"name": "r²SCAN", "program": "dft", "known_error": "In our tests on 21 metals, its reflectance near 633 nm missed the measured one by 4 percentage points in the median, but by 19 to 28 in copper, TiN and AuAl₂, and in an earlier test by 38 in VN."}, "notes": ["The spectrum is that of independent particles, without local fields or spin–orbit coupling. The free electrons' damping isn't calculated, but taken as 0.1 eV. The transitions between bands are smeared by 0.1 eV, and their lifetimes, which would smooth peaks and dips, are left out.", "A reflectance is a flat surface's at normal incidence, and the colour is that of its mirror reflection in daylight. They and ε are means over polarisations. The film is free-standing and has that mean ε, and the sunlight is AM1.5G. The sphere is far smaller than the wavelength, and a value for a range is a mean over photon energy. The dip is the lowest clear local minimum from 390 to 750 nm, and its place is only rough.", "r²SCAN puts the filled d bands of Cu too high, so any transitions from them begin too low, in a true metal by some tenths of an eV.", "The lowest plasmon is taken as the first energy at which ε₁ rises through zero with an ε₂ under 2, or under 5 if that zero is sharp. The strongest peak of energy loss can lie far higher. Over 8 eV ε₁ often grazes zero, so the plasmon can be many eV wide, and another zero could have counted. Its energy hasn't been tested against measurement."], "values": {"unscreened_plasma_energy_of_free_electrons_eV": 4.47, "lowest_plasmon_eV": 14.7, "interband_onset_eV": null, "reflectance_percent": {"450 nm": 40, "550 nm": 36, "633 nm": 51, "650 nm": 52}, "permittivity_at_633_nm": {"ε1": -2.6, "ε2": 13}, "dip_in_reflectance": {"wavelength_nm": 540, "reflectance_percent": 36}, "interband_ε2": {"0.5 eV": 25, "0.75 eV": 34, "1 eV": 29, "1.25 eV": 24, "1.5 eV": 20, "2 eV": 12, "3 eV": 13, "5 eV": 14}, "plasmonic_quality_−ε1/ε2_at_633_nm": 0.19, "colour_CIELAB": {"L*": 69, "a*": 11, "b*": -1, "C*": 11}, "sunlight_absorbed_by_an_opaque_piece_percent": 48, "daylight_through_a_10_nm_film_percent": 40, "absorption_of_a_small_sphere_in_water_um2_per_um3": {"400 to 700 nm": 17, "700 to 1350 nm": 6.5}, "mean_interband_ε2_from_800_to_2500_nm": 28}, "structure": {"cell": {"a": 6.16}, "sites": [["Zr", "4a", 0, 0, 0], ["Cu", "8c", 0.25, 0.25, 0.25], ["Zn", "4b", 0.5, 0.5, 0.5]], "relaxed_in": "r²SCAN", "starting_structure": "a measured one from the Crystallography Open Database"}, "ground_state": {"method": "r²SCAN", "program": "dft", "energy_above_hull_meV_per_atom": 0, "magnetic_order": "none"}, "notes_on_the_results": {"notes": ["The mean ε₁ first rises through zero at 2.13 eV, but with an ε₂ of 9.6 that is too damped to count as a plasmon. The lowest zero that is sharp, or has little loss, is the plasmon at 14.70 eV.", "Up to 8 eV, the mean ε₂ of the transitions between bands has local peaks of 34 at 0.8 eV, 14 at 2.9 eV, 14 at 4.2 eV and 16 at 5.2 eV. It is already over 1 at 0.3 eV, the lowest energy that is looked at, so no onset is given. A clear window, in which it stays under 1 just above the plasmon, is looked for only where the plasmon lies under 5 eV.", "Between 0.5 and 5 eV, a small sphere of it in water absorbs with its most prominent peak at 4.58 eV, where its cross-section for each volume is 37 μm² per μm³ and ε is 1.6 + 11i. The sphere's plasmon needs ε₁ near −3.5 and a small ε₂."]}, "run_times": {"this_property": ["r²SCAN single point with independent-particle optics (4 atoms, 1,024 k-points, 24 empty bands): 45 s on 4 vCPUs (AMD EPYC)."]}}